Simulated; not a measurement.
{"formula": "Ti3O5F", "space_group": "P-1", "property": "magnetic ordering temperature, exchange couplings and magnons", "method": {"name": "r²SCAN+U (U = 1.4 eV on Ti) fit to collinear orders' energies, with a classical Monte Carlo", "program": "The DFT code and UppASD 6.0.2", "known_error": "On oxides and fluorides with a U it was mostly too low, and came within a quarter of the measured ordering temperature for 7 of 9 in our first test but only 1 of 11 in a second, where it gave 0.1 to 2 times the measured one, and it was far too high for a ferromagnetic iodide."}, "notes": ["These values belong to the calculated collinear order, which may well not be the real one, and another order would have others.", "The couplings are from the energies of collinear orders, with the relaxed crystal held. 22 runs were made, in cells of up to 36 atoms. The k-meshes have 48 to 112 points.", "The Curie–Weiss temperature is much rougher than an ordering temperature, and can have the wrong sign where couplings compete.", "A coupling's neighbours are the number of such pairs that an atom of its first site has, on average.", "With the same couplings, quantum spins S would have mean-field and Curie–Weiss temperatures (S + 1)/S times as large as these classical ones.", "With a U the couplings and magnons may still be too strong. Classical spins order too low, which can hide that in the temperature.", "An element's sites are numbered as they come in the structure.", "The remaining notes are on the crystal's structure and ground state.", "The crystal's structure is within 0.1 Å of space group C2/m.", "r²SCAN+U can choose the wrong magnetic order, or give one to a crystal that really has none.", "A U can give moments to a compound with one d electron that really has none, as it does the metal SrVO₃, and VO₂, whose ions really pair.", "With a U, an order of the d orbitals can distort a crystal far more than it really does."], "caution": "Some of these results are doubtful; see the notes after them.", "structure": {"cell": {"a": 5.543, "b": 5.564, "c": 7.338, "alpha": 71.07, "beta": 70.71, "gamma": 70.85}, "sites": [["Ti", "1a", 0, 0, 0], ["Ti", "1b", 0, 0, 0.5], ["Ti", "2i", 0.3256, 0.329, 0.1569], ["Ti", "2i", 0.3528, 0.3539, 0.6772], ["O", "2i", 0.0266, 0.6246, 0.677], ["O", "2i", 0.2437, 0.2372, 0.9602], ["O", "2i", 0.3029, 0.6944, 0.0007], ["O", "2i", 0.3641, 0.9751, 0.3276], ["O", "2i", 0.435, 0.4325, 0.3747], ["F", "2i", 0.1135, 0.1072, 0.6953]], "relaxed_in": "r²SCAN+U (U = 1.4 eV on Ti)", "starting_structure": "a calculated one from the Alexandria database"}, "values": {"curie_temperature_K": 5.4, "mean_field_temperature_K": 12, "curie_weiss_temperature_K": 12, "model_keeps_the_order": true, "magnon_bandwidth_meV": 13, "spin_wave_stiffness_meV_Å2": 10, "exchange_stiffness_pJ_per_m": 0.04, "mean_spins_with_what_they_induce_μB": {"Ti1": 1.0, "Ti2": 1.0}, "chief_couplings": [{"pair": "Ti1–Ti2", "distance_Å": 3.67, "neighbours": 2, "J_meV": 1.32}, {"pair": "Ti1–Ti2", "distance_Å": 5.55, "neighbours": 2, "J_meV": 0.06}, {"pair": "Ti1–Ti2", "distance_Å": 5.58, "neighbours": 2, "J_meV": 0.16}, {"pair": "Ti1–Ti2", "distance_Å": 7.4, "neighbours": 2, "J_meV": 0.02}, {"pair": "Ti2–Ti2", "distance_Å": 5.54, "neighbours": 2, "J_meV": 0.1}, {"pair": "Ti2–Ti2", "distance_Å": 5.56, "neighbours": 2, "J_meV": -0.22}, {"pair": "Ti2–Ti2", "distance_Å": 6.44, "neighbours": 2, "J_meV": 0.1}, {"pair": "Ti1–Ti1", "distance_Å": 6.44, "neighbours": 2, "J_meV": -0.06}]}, "ground_state": {"method": "r²SCAN+U", "program": "dft", "energy_above_hull_meV_per_atom": 20, "magnetic_order": "ferromagnetic", "kind_of_order_is_decided_in_this_method": false}, "notes_on_the_results": {"notes": ["They are fitted to E = −Σ J e·e over pairs of unit vectors, so a positive J favours parallel spins. There are 12 couplings, out to 7.4 Å, which take in those of longer bonds. Of the couplings, 4 are too small to tell from none, and taken as none. The fit misses the energies by 0.02 meV per spin, where those energies span 3.1 meV per spin. With only 7 of the couplings it misses by 0.05, so the others may be standing in for something else, and the results are rough.", "All of one atom's couplings add up to: Ti1 +3.01, Ti2 +3.10 meV.", "In the model this order is stable against every small turn, so no spiral, canting or other order lies lower.", "The magnons are from linear spin-wave theory without anisotropy. Their stiffness is the geometric mean of three principal values that run from 3.7 to 38 meV Å².", "The remaining notes are on the crystal's structure and ground state.", "The crystal's relaxation began in space group C2/m with 18 atoms in the primitive cell, and didn't keep that symmetry.", "The crystal lies 20 meV per atom above another structure of this formula, one built by analogy with a form of V₃O₅F, in space group Pmn2_1.", "The magnetic order is undecided, since the lowest states are too close to rank with confidence.", "The gap depends on the order: in r²SCAN+U and on the same k-points, another state, with opposed spins and no net moment, has a gap that is 0.15 eV wider."]}, "run_times": {"this_property": ["r²SCAN+U single point, 22 runs (spin-polarised): from 15 s (18 atoms, 112 k-points) to 67 s (36 atoms, 60 k-points) on 16 vCPUs (AMD EPYC), summing to 13 min.", "UppASD, classical Heisenberg Monte Carlo temperature scan with the model's ground state and spin waves (2 spins and 12 couplings per cell, supercells of some thousands of spins): 21 s on 16 vCPUs (AMD EPYC).", "Together these used 3.6 vCPU-hours."]}}